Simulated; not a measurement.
{"formula": "ScZrFeSi2", "space_group": "C2/m", "property": "electric field gradients and quadrupole couplings", "method": {"name": "r²SCAN", "program": "dft", "known_error": "In our tests on 74 crystals, none a known magnet or with a U, 83 quadrupole couplings lay typically 10% from the measured ones, but small ones can be far off, and in four salts with nearly degenerate d orbitals Fe's Mössbauer splittings were mostly 1.6 to 3 times too large."}, "notes": ["The gradients are for atoms at rest. Vzz is the tensor's principal value of largest size. A coupling is the size of eQVzz/h, for the isotope's tabulated quadrupole moment Q (Stone, IAEA, INDC(NDS)-0833, 2021). A site's number counts its element's sites in the structure's order.", "The gradients are those of the magnetic state, whose order, uneven filling of the orbitals or slight distortion can give a site a gradient or an asymmetry that the structure's symmetry forbids. Where it makes a site's atoms differ, the largest is given. An NQR line leaves out the hyperfine field of that order, which would split it.", "The remaining notes are on the crystal's structure and ground state.", "r²SCAN puts the magnetic metals Cr, Fe and Co too low in energy beside many of their compounds, so one that has been made can seem unstable, most of all where that element is among its competing phases.", "r²SCAN can give a metal moments that are too large, or that the real one lacks, and can choose the wrong order."], "caution": "Some of these results are doubtful; see the notes after them.", "structure": {"cell": {"a": 9.917, "b": 3.957, "c": 9.539, "beta": 118.49}, "sites": [["Sc", "4i", 0.1878, 0, 0.1021], ["Zr", "4i", -0.0028, 0, 0.675], ["Fe", "4i", 0.2775, 0, 0.6295], ["Si", "4i", 0.3551, 0, 0.4303], ["Si", "4i", 0.488, 0, 0.1213]], "relaxed_in": "r²SCAN", "starting_structure": "a calculated one from the Open Quantum Materials Database"}, "values": {"sites": {"Sc": {"Vzz_1e21_V_per_m2": -1.34, "asymmetry": 0.72, "Vzz_axis": "towards a neighbouring Si", "isotope": "45Sc", "quadrupole_coupling_size_MHz": 7.14, "highest_NQR_line_MHz": 1.44}, "Zr": {"Vzz_1e21_V_per_m2": -2.37, "asymmetry": 0.73, "isotope": "91Zr", "quadrupole_coupling_size_MHz": 10.1, "highest_NQR_line_MHz": 2.79}, "Fe": {"Vzz_1e21_V_per_m2": 2.83, "asymmetry": 0.44}, "Si1": {"Vzz_1e21_V_per_m2": -2.55, "asymmetry": 0.98}, "Si2": {"Vzz_1e21_V_per_m2": 2.48, "asymmetry": 0.3}}}, "ground_state": {"method": "r²SCAN", "program": "dft", "energy_above_hull_meV_per_atom": 23, "magnetic_order": "antiferromagnetic"}, "notes_on_the_results": {"notes": ["At Zr, Fe, Si1 and Si2, a coarser mesh of k-points may change the gradient by up to a quarter, or by 0.04 × 10²¹ V/m² where it is small.", "Where the asymmetry is near 1, Vzz's sign and axis say little.", "The remaining notes are on the crystal's structure and ground state.", "In its magnetic order, a distortion shifts atoms by up to 0.04 Å, which is averaged out in the structure that is given."]}, "run_times": {"this_property": ["r²SCAN single point with electric field gradients, 2 runs (20 atoms, spin-polarised): 1.7 min (288 k-points) and 2.6 min (640 k-points) on 16 vCPUs (AMD EPYC)."]}}